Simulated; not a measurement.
{"formula": "TaSb2", "space_group": "I4/mcm", "property": "plasma frequency and Fermi velocity", "method": {"name": "r²SCAN", "program": "The DFT code and BoltzTraP2 26.3.1", "known_error": "In our tests on 28 metals, its plasma frequencies missed the measured ones by 13% in the median and were mostly too high, most of all in the magnets Fe and FeSn, at 1.7 and 2.6 times the measured."}, "notes": ["BoltzTraP2 interpolated the bands from 150 irreducible k-points. The sums over the Fermi surface are at 300 K, without spin–orbit coupling. The plasma frequency is Drude's, unscreened. All electrons are taken to have one mean free path λ, which isn't calculated. Correlations that make electrons heavier are left out."], "structure": {"cell": {"a": 6.731, "c": 5.844}, "sites": [["Ta", "4a", 0, 0, 0.25], ["Sb", "8h", 0.1515, 0.6515, 0]], "relaxed_in": "r²SCAN", "starting_structure": "a calculated one from the Alexandria database"}, "values": {"plasma_frequency_eV": 4.25, "rms_fermi_velocity_1e5_m_per_s": 5.02, "resistivity_times_mean_free_path_1e-16_ohm_m2": 15.1, "lowest_plasma_frequency_eV": 3.84, "highest_plasma_frequency_eV": 4.96, "resistivity_times_mean_free_path_along_best_axis_1e-16_ohm_m2": 10.9, "resistivity_times_mean_free_path_along_worst_axis_1e-16_ohm_m2": 18.6}, "ground_state": {"method": "r²SCAN", "program": "dft", "energy_above_hull_meV_per_atom": 115, "magnetic_order": "none"}, "notes_on_the_results": {"notes": ["The plasma frequency is 3.84 eV in the ab plane and 4.96 along c, with a root mean square of 4.25. On their own k-mesh, these sums have 0.61 states per eV and atom at the Fermi level.", "The resistivity times λ is 18.6 × 10⁻¹⁶ Ω m² in the ab plane and 10.9 along c, with a harmonic mean of 15.1.", "The remaining notes are on the crystal's structure and ground state.", "The crystal lies 115 meV per atom above another structure of this formula, one from the Materials Project in space group C2/m."]}, "run_times": {"this_property": ["r²SCAN single point with band energies, 2 runs (6 atoms, 7×7×7 k-mesh): 7 s (bands at 66 k-points) and 10 s (bands at 150 k-points) on 4 vCPUs (Intel Xeon).", "r²SCAN single point with band energies (6 atoms, 7×7×7 k-mesh, bands at 320 k-points): 14 s on 16 vCPUs (Intel Xeon).", "BoltzTraP2, band interpolation and Boltzmann transport, 2 runs (6 atoms, 5 bands): 7 s (66 irreducible k-points) and 8 s (150 irreducible k-points) on 4 vCPUs (AMD EPYC).", "Together these used 5.9 vCPU-minutes."]}}